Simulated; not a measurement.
{"material": "amorphous Ti₀.₈Nb₀.₂O₂.₁ on GaN", "family": "amorphous insulators on GaN and silicon carbide", "design": {"channel": "GaN", "host": "Ti", "guest": "Nb", "share": 0.2, "nitrogen": 0}, "what": "one cell of amorphous Ti₀.₈Nb₀.₂O₂.₁", "formula": "Nb6Ti24O63", "method": "Quenched from the melt with the learned potential PET-MAD, which also gave the vibrations, and relaxed with its cell in r²SCAN (our DFT code). The gap with vibrations is from one snapshot, so its difference from the gap at rest is noisy. A gap is at Γ. It passes over one filled level for every 20 anions, and up to as many empty ones that are spread over fewer than ten atoms. The optical permittivity is from r²SCAN in VASP.", "check_against_measurements": {"summary": "Barriers for holes were compared with 18 photoemission values from three groups, mostly of simple oxides on GaN. A change of insulator within one group's values was 0.63 eV off, against 1.03 eV for predicting no change, but among the metal oxides alone it was hardly better than predicting no change. Barriers for electrons failed the same check (1.6 eV off, no better than no change), and oxynitrides, the interface's own dipole and the other properties are unchecked.", "properties": {"barrier for holes": {"bar": "missed, with an error in a change of 0.63 eV, where 0.5 was allowed and predicting no change gives 1.03", "least_change_taken_as_resolved": "0.65 eV"}}, "failed": {"barrier for electrons": "an error in a change of 1.63 eV, against a bar of 0.50 and 1.60 for predicting no change"}}, "known_limit": "Against 12 measured cases on GaN and SiC, ten of this method's conduction edges were within about 0.8 eV, as often high as low. MgO's was about 3 eV too low, and that of an oxide of Al and Ti 1.5 eV too high. So a change in the barrier for electrons between insulators was no better than predicting none.", "caveats": ["By our own rule, a cell is partly crystallised if its cations' strongest Bragg peak is over half a perfect crystal's. Glassy ones have 0.15 to 0.4 of it, and some lie between.", "The hybrid's gaps of these glasses can miss those of real films by about 2 eV either way. Silica's is 9.9 eV against a measured 8.9 (Afanas'ev and Stesmans, 2000), and MgO's barriers on GaN are 2.3 eV for holes and 0.1 for electrons, against a measured 1.2 and 2.8 (Supardan and colleagues, 2019)."], "quench_ps": 14.4, "partly_crystallised": false, "density_g_cm3": 3.746, "optical_permittivity_zz": 4.851, "gap_ev": {"r2scan": 3.296, "hse06": 4.431, "dielectric_dependent_pbe0": 4.787, "dielectric_dependent_pbe0_with_vibrations": 4.511}, "cations": {"Nb": {"anions_around": 5.833, "median_bond_angstrom": 1.999}, "Ti": {"anions_around": 5.5, "median_bond_angstrom": 1.945}}, "largest_force_left_ev_angstrom": 0.025, "structure_from_learned_potential": {"lattice_angstrom": [[10.659, 0.0, 0.0], [0.0, 10.659, 0.0], [0.0, 0.0, 10.659]], "sites_fractional": [["Ti", 0.0556, 0.1114, 0.1038], ["Ti", 0.6975, 0.9616, 0.7038], ["O", 0.3809, 0.3486, 0.359], ["Nb", 0.1051, 0.3862, 0.913], ["O", 0.9254, 0.3277, 0.454], ["O", 0.695, 0.3582, 0.0237], ["O", 0.5123, 0.6528, 0.2095], ["Ti", 0.6008, 0.9775, 0.398], ["O", 0.153, 0.7288, 0.2776], ["O", 0.1309, 0.3606, 0.2848], ["O", 0.592, 0.9418, 0.5542], ["O", 0.9732, 0.6918, 0.5924], ["Ti", 0.3499, 0.0477, 0.2567], ["O", 0.4164, 0.6872, 0.8257], ["O", 0.9806, 0.7639, 0.8172], ["O", 0.64, 0.218, 0.2421], ["O", 0.8031, 0.8484, 0.6521], ["O", 0.9865, 0.0805, 0.5122], ["O", 0.6769, 0.8424, 0.2852], ["O", 0.8049, 0.9623, 0.8624], ["Nb", 0.3282, 0.192, 0.5163], ["O", 0.1489, 0.514, 0.803], ["Ti", 0.1874, 0.0781, 0.8005], ["O", 0.1414, 0.7748, 0.0044], ["Ti", 0.8432, 0.6817, 0.7285], ["O", 0.1029, 0.5391, 0.4355], ["Ti", 0.5036, 0.3975, 0.9237], ["O", 0.8743, 0.3439, 0.203], ["O", 0.5644, 0.1185, 0.754], ["O", 0.3296, 0.5512, 0.5699], ["Nb", 0.2859, 0.3659, 0.1732], ["Ti", 0.7783, 0.4694, 0.8758], ["Ti", 0.0792, 0.8162, 0.6788], ["Ti", 0.8351, 0.1704, 0.497], ["O", 0.4763, 0.283, 0.5747], ["O", 0.8804, 0.8308, 0.0942], ["Ti", 0.9728, 0.7174, 0.994], ["O", 0.8322, 0.5059, 0.7197], ["O", 0.0269, 0.5992, 0.1015], ["Ti", 0.8135, 0.7488, 0.2443], ["Ti", 0.5712, 0.7246, 0.8707], ["Ti", 0.062, 0.9993, 0.394], ["O", 0.2985, 0.1054, 0.6587], ["O", 0.3446, 0.1971, 0.1789], ["O", 0.6149, 0.4479, 0.3077], ["Ti", 0.3025, 0.5873, 0.7391], ["O", 0.0822, 0.9849, 0.7202], ["O", 0.6915, 0.2904, 0.4986], ["O", 0.5711, 0.9042, 0.8211], ["O", 0.2858, 0.5346, 0.2589], ["O", 0.4233, 0.9797, 0.0844], ["Ti", 0.7696, 0.9607, 0.0155], ["Ti", 0.2543, 0.9104, 0.0258], ["O", 0.7526, 0.065, 0.3971], ["O", 0.2176, 0.7405, 0.7141], ["O", 0.4744, 0.1211, 0.3926], ["O", 0.3423, 0.7628, 0.0972], ["O", 0.0138, 0.1028, 0.269], ["O", 0.9317, 0.3891, 0.9214], ["Nb", 0.9696, 0.4249, 0.3244], ["O", 0.8988, 0.6095, 0.3429], ["Ti", 0.7534, 0.236, 0.1212], ["Ti", 0.2629, 0.4671, 0.44], ["O", 0.1983, 0.9862, 0.175], ["O", 0.4454, 0.2234, 0.9336], ["O", 0.1439, 0.2462, 0.8166], ["O", 0.8329, 0.6305, 0.9152], ["O", 0.9413, 0.8486, 0.3444], ["O", 0.3266, 0.9861, 0.8756], ["O", 0.2149, 0.322, 0.5309], ["O", 0.4523, 0.416, 0.0984], ["O", 0.666, 0.6825, 0.743], ["Ti", 0.5642, 0.3045, 0.3748], ["Nb", 0.0397, 0.7125, 0.4208], ["Nb", 0.4964, 0.0611, 0.9165], ["O", 0.751, 0.617, 0.1595], ["O", 0.6246, 0.8241, 0.0341], ["O", 0.1152, 0.023, 0.9628], ["O", 0.5987, 0.5554, 0.9564], ["O", 0.131, 0.2612, 0.0679], ["O", 0.3867, 0.4485, 0.8236], ["O", 0.2369, 0.0736, 0.3979], ["Ti", 0.2035, 0.6483, 0.1403], ["Ti", 0.5055, 0.8145, 0.1636], ["O", 0.2191, 0.474, 0.0394], ["Ti", 0.6041, 0.5268, 0.1528], ["O", 0.6445, 0.0873, 0.0234], ["Ti", 0.6228, 0.2529, 0.6648], ["O", 0.77, 0.1322, 0.6529], ["O", 0.1246, 0.8535, 0.4991], ["O", 0.4531, 0.9073, 0.3064], ["O", 0.8776, 0.106, 0.0692], ["O", 0.6374, 0.3678, 0.7908]]}, "structure_after_r2scan": {"lattice_angstrom": [[10.601, -0.224, 0.001], [-0.224, 10.579, -0.014], [0.001, -0.014, 10.732]], "sites_fractional": [["Ti", 0.0562, 0.111, 0.1068], ["Ti", 0.7009, 0.9596, 0.6997], ["O", 0.3812, 0.3516, 0.3597], ["Nb", 0.1022, 0.3893, 0.9153], ["O", 0.9272, 0.331, 0.4596], ["O", 0.6918, 0.3634, 0.033], ["O", 0.5152, 0.6494, 0.2017], ["Ti", 0.6027, 0.9788, 0.3968], ["O", 0.1494, 0.729, 0.2763], ["O", 0.1287, 0.3607, 0.2874], ["O", 0.5944, 0.9355, 0.5503], ["O", 0.9721, 0.6906, 0.5926], ["Ti", 0.3516, 0.0485, 0.258], ["O", 0.4141, 0.6842, 0.8341], ["O", 0.9849, 0.7605, 0.8155], ["O", 0.6357, 0.2072, 0.2422], ["O", 0.8094, 0.8518, 0.6486], ["O", 0.9896, 0.0854, 0.516], ["O", 0.6787, 0.8451, 0.2812], ["O", 0.8079, 0.9607, 0.8604], ["Nb", 0.3254, 0.1945, 0.5189], ["O", 0.1466, 0.5157, 0.8026], ["Ti", 0.1863, 0.0807, 0.8053], ["O", 0.1425, 0.772, 0.0025], ["Ti", 0.8428, 0.6835, 0.7272], ["O", 0.1057, 0.5416, 0.4394], ["Ti", 0.4956, 0.3942, 0.9191], ["O", 0.8728, 0.3392, 0.2074], ["O", 0.5575, 0.1162, 0.7463], ["O", 0.3351, 0.5512, 0.5706], ["Nb", 0.2841, 0.3673, 0.1746], ["Ti", 0.7752, 0.4691, 0.8785], ["Ti", 0.0846, 0.8147, 0.6774], ["Ti", 0.8392, 0.1714, 0.5], ["O", 0.4771, 0.2895, 0.5739], ["O", 0.8841, 0.8361, 0.0948], ["Ti", 0.9698, 0.718, 0.9947], ["O", 0.8285, 0.5068, 0.7219], ["O", 0.0198, 0.5991, 0.1], ["Ti", 0.8161, 0.7542, 0.2452], ["Ti", 0.5729, 0.7234, 0.8719], ["Ti", 0.0603, 0.0005, 0.3986], ["O", 0.2962, 0.1124, 0.6637], ["O", 0.3451, 0.199, 0.1835], ["O", 0.6181, 0.4424, 0.299], ["Ti", 0.302, 0.587, 0.7373], ["O", 0.0812, 0.9839, 0.7234], ["O", 0.6915, 0.2856, 0.4963], ["O", 0.5714, 0.9042, 0.8181], ["O", 0.2865, 0.5373, 0.2593], ["O", 0.4254, 0.9831, 0.0824], ["Ti", 0.7725, 0.9616, 0.0125], ["Ti", 0.2546, 0.9118, 0.0281], ["O", 0.7595, 0.0647, 0.3951], ["O", 0.2237, 0.7403, 0.7068], ["O", 0.4741, 0.1209, 0.3982], ["O", 0.3414, 0.7631, 0.0985], ["O", 0.0179, 0.1006, 0.2703], ["O", 0.9276, 0.3913, 0.9247], ["Nb", 0.9695, 0.425, 0.3262], ["O", 0.9005, 0.608, 0.3425], ["Ti", 0.7479, 0.2336, 0.1214], ["Ti", 0.2653, 0.4678, 0.4395], ["O", 0.1999, 0.9836, 0.1775], ["O", 0.4459, 0.2174, 0.931], ["O", 0.1341, 0.2464, 0.8219], ["O", 0.8256, 0.6358, 0.9148], ["O", 0.9417, 0.8496, 0.3484], ["O", 0.3238, 0.9811, 0.8734], ["O", 0.2127, 0.3221, 0.5299], ["O", 0.446, 0.4159, 0.0925], ["O", 0.6628, 0.685, 0.7415], ["Ti", 0.5642, 0.3009, 0.3753], ["Nb", 0.0424, 0.7102, 0.4205], ["Nb", 0.4965, 0.0553, 0.9127], ["O", 0.7549, 0.6194, 0.1572], ["O", 0.6251, 0.8263, 0.0311], ["O", 0.1173, 0.0232, 0.9679], ["O", 0.5986, 0.5523, 0.9526], ["O", 0.1364, 0.2645, 0.07], ["O", 0.3782, 0.4413, 0.8201], ["O", 0.238, 0.0731, 0.3992], ["Ti", 0.2011, 0.6468, 0.1387], ["Ti", 0.5065, 0.8121, 0.163], ["O", 0.2164, 0.4812, 0.0417], ["Ti", 0.6085, 0.5228, 0.1469], ["O", 0.6497, 0.0892, 0.0157], ["Ti", 0.6217, 0.2526, 0.6635], ["O", 0.7702, 0.1334, 0.6546], ["O", 0.1257, 0.8569, 0.4999], ["O", 0.4549, 0.9077, 0.3026], ["O", 0.8795, 0.1087, 0.0706], ["O", 0.6349, 0.3634, 0.7955]]}, "run_times": ["r²SCAN and HSE06 on the channel's crystal in our DFT code (4 atoms): 11 s on 16 vCPUs (Intel Xeon).", "melt, quench and vibrations of the glass with PET-MAD, 6 runs (93 atoms): 1,350 to 1,424 s each on 4 vCPUs (AMD EPYC).", "r²SCAN relaxation of the glass in our DFT code, 6 runs (93 atoms): 85 to 488 s each on 16 vCPUs (AMD EPYC, Intel Xeon).", "levels of the glass in our DFT code, once with HSE06 and twice with dielectric-dependent PBE0, 6 runs (93 atoms): 209 to 400 s each on 16 vCPUs (AMD EPYC, Intel Xeon).", "melt and quench of the insulator on the channel with PET-MAD, 10 runs (270 atoms): 705 to 1,493 s each on 16 vCPUs (AMD EPYC, Intel Xeon).", "r²SCAN relaxation of the stack in our DFT code, 10 runs (360 atoms): 375 to 621 s each on 16 vCPUs (AMD EPYC, Intel Xeon)."]}